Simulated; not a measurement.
{"material": "amorphous C at 3.464 g/cm³", "nominal_atomic_percent": {"C": 100.0}, "how_its_cells_were_made": "Learned potentials (NEPs) cooled 6 melts of about 100 atoms (starting temperature 6200 to 6500 K) at 56 to 910 K/ps, at the stated density. Of several coolings of each, the amorphous one of lowest energy was annealed by the learned potential PET-MAD. The amorphous ones were 6 from NEP89. VASP, in r²SCAN+rVV10 without spin, then relaxed each glass's atoms at 0 K. Springs hindered gas molecules from forming while it was hot. The density is an input. So fast a quench leaves far more dangling bonds than a real film has, and the composition may really crystallise or unmix.", "cell": "Number 5 of 6. One cell's values scatter about the glass's.", "atoms_in_the_cell": {"C": 100}, "structure": {"method": "A learned potential's quench, last relaxed in r²SCAN+rVV10 by our DFT code.", "cubic_cell_side_angstrom": 8.319, "positions_angstrom": {"C": [[7.16, 8.24, 3.19], [2.2, 6.56, 5.41], [6.58, 6.97, 5.16], [0.11, 6.16, 2.3], [4.51, 6.75, 6.53], [5.97, 7.53, 2.48], [4.55, 3.73, 7.54], [3.96, 4.38, 0.44], [1.92, 4.6, 6.8], [7.24, 4.32, 4.03], [0.5, 4.66, 7.04], [5.14, 3.0, 3.28], [3.11, 2.15, 4.42], [0.04, 5.58, 5.92], [2.39, 3.22, 6.57], [3.24, 6.37, 3.05], [3.78, 3.56, 6.23], [3.55, 4.91, 3.52], [5.53, 2.75, 4.81], [5.12, 0.5, 5.21], [7.73, 2.88, 5.96], [5.52, 6.25, 4.38], [4.22, 2.45, 5.48], [6.21, 8.11, 7.37], [2.8, 0.83, 1.42], [4.01, 5.86, 0.73], [6.16, 2.18, 0.1], [0.53, 7.39, 1.41], [0.7, 2.25, 8.09], [0.55, 2.38, 1.24], [3.72, 4.76, 5.19], [0.0, 3.69, 1.81], [6.16, 5.27, 3.45], [2.89, 0.64, 4.49], [1.1, 6.9, 7.47], [5.41, 0.34, 1.52], [0.43, 6.34, 3.73], [8.31, 1.98, 3.77], [4.32, 1.02, 7.65], [6.94, 1.28, 3.71], [6.75, 6.13, 2.29], [1.41, 5.45, 7.92], [4.71, 2.35, 8.17], [0.44, 0.96, 5.89], [2.85, 6.37, 1.48], [8.17, 3.33, 7.3], [4.77, 6.65, 8.1], [7.74, 7.46, 4.32], [0.95, 1.0, 3.05], [4.91, 4.82, 1.48], [2.19, 7.79, 7.67], [1.82, 0.8, 6.8], [6.24, 1.41, 4.98], [6.88, 3.52, 8.1], [6.41, 1.57, 1.43], [1.86, 2.93, 5.11], [7.03, 6.85, 7.59], [4.85, 5.6, 5.56], [3.81, 2.36, 3.0], [7.07, 6.05, 6.19], [3.13, 7.33, 6.37], [1.63, 0.05, 4.03], [6.38, 2.33, 2.72], [3.28, 1.64, 0.17], [1.55, 4.3, 4.51], [6.36, 5.29, 1.17], [4.66, 7.13, 3.45], [4.91, 4.47, 2.92], [5.08, 8.17, 0.04], [5.88, 4.45, 7.45], [7.26, 1.5, 6.14], [0.51, 8.07, 5.13], [2.23, 7.73, 0.97], [1.88, 5.13, 1.02], [6.87, 1.1, 7.48], [8.12, 0.83, 8.21], [2.75, 3.92, 1.06], [2.97, 0.42, 5.9], [8.31, 7.48, 8.26], [0.55, 2.25, 5.11], [2.14, 4.26, 3.15], [7.84, 1.22, 1.28], [7.25, 4.2, 0.97], [4.2, 1.14, 6.18], [7.63, 3.2, 3.06], [0.94, 4.86, 2.07], [2.36, 5.16, 5.5], [8.29, 0.21, 2.21], [1.97, 6.9, 3.9], [0.88, 6.83, 6.0], [6.62, 3.74, 5.26], [2.1, 2.08, 7.54], [2.62, 3.07, 2.31], [4.08, 0.92, 2.43], [4.21, 0.16, 3.88], [6.1, 4.89, 6.1], [5.62, 7.74, 6.02], [0.2, 5.04, 4.51], [1.74, 1.81, 2.04], [6.07, 5.88, 8.2]]}}, "density": {"method": "It's an input.", "g_per_cm3": 3.46}, "pressure": {"method": "The static pressure at that density, in r²SCAN+rVV10 by our DFT code.", "known_error": "It was within 1.5 GPa of VASP's in 19 films. It depends on the quench, and isn't a prediction of a deposited film's stress.", "caution": "Some of these results are doubtful; see the notes after them.", "gpa": 20.0, "notes_on_the_results": {"caution": ["At this density the quenched network is strongly compressed, so the values below aren't those of a film that is free of stress."]}}, "thermal_conductivity": {"method": "Calculated by the harmonic theory of Allen and Feldman, in r²SCAN+rVV10 without spin, by our plane-wave PAW DFT code. That relaxed the cell's atoms again at its volume, to 0.003 eV/Å, and found its force constants by perturbation theory, at 500 eV and the k-point (¼, ¼, ¼). They were interpolated to 4×4×4 wavevectors. The long-ranged forces of the Born charges are left out in this cell, where the filled and empty levels at that k-point, which may be a defect's, lie within 0.5 eV, and the levels there are smeared by 0.05 eV. A mode's diffusivity sums its couplings to the others by the heat flux, and we gave that sum's delta function a Gaussian's standard deviation of 3.3 meV, which is four spacings of the lower half of the modes. The modes have Bose–Einstein statistics, and the structure is frozen at every temperature. Anharmonicity, the long free paths of sound waves, any electrons' heat and a film's interfaces are left out.", "known_error": "It failed its check, and can read far too low. For 17 films of silicon nitride, silicon and carbon at room temperature, it gave a median 0.7 of the measured value, and 0.4 to 1.0 for eight in ten. It told them apart no better than one constant does. Hydrogenated silicon came out at a third of the measured value, and a bulk diamond-like carbon at under a tenth. Three carbon films read 0.8 to 1.5 at room temperature, and 0.4 to 0.9 at 100 K.", "cautions": ["Some of these results are doubtful; see the notes after them."], "at_300_k_w_per_m_k": 3.05, "along_x_y_and_z_at_300_k_w_per_m_k": [2.97, 3.24, 2.95], "by_temperature_w_per_m_k": {"100 K": 0.548, "150 K": 1.2, "200 K": 1.87, "250 K": 2.51, "300 K": 3.05, "400 K": 3.9, "500 K": 4.46, "600 K": 4.84}, "notes_on_the_results": {"cautions": ["In this cell, halving or doubling the Gaussian changes the value at 300 K by 33%.", "In this cell, halving or doubling the Gaussian changes the value at 100 K by 72%."]}}, "run_times": ["r²SCAN+rVV10 relaxation, perturbation theory and Allen–Feldman sums in our DFT code (100 atoms): 268 s on 16 vCPUs (AMD EPYC)."]}